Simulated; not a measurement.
{"formula": "PtSO4", "space_group": "Ibam", "property": "relaxed structure and formation energy", "method": {"name": "r²SCAN+rVV10", "program": "dft", "known_error": "On layered crystals in our tests, it missed measured formation enthalpies by 0.08 eV per atom and volumes by 1.9% on average. Its competing phases and elements may have used any of our builds. Put on one zero, their energies agreed within 0.13 meV per atom in nine of ten, but about one magnetic run in fifty ended in another state."}, "notes": ["A learned potential took the relaxation's first steps, and DFT finished it. No distortion of lower symmetry was looked for, except any that an order of spins or orbitals brings, so the crystal may be unstable against one.", "The values with spin–orbit coupling rest on a further run, with no atom moved. All the others leave it out.", "The hull is built from a list of measured and predicted phases of these elements, in the same method. Most of those were relaxed by a learned potential and then loosely by DFT, which in a few left the potential's cell as it was.", "In our tests the cohesive energies of 22 transition metals missed by 0.4 eV per atom on average, and a compound carries its elements' errors in proportion.", "The formation energy is relative to fcc Pt, orthorhombic S₈ and O₂ molecules.", "In our tests on compounds of Rh, Ir, Pd, Pt or Au with oxygen or a halogen, the gap in r²SCAN+rVV10 was typically 30 to 50% narrower than HSE06's, which may itself be too wide."], "structure": {"cell": {"a": 4.067, "b": 8.272, "c": 8.808}, "sites": [["Pt", "4c", 0, 0, 0], ["S", "4b", 0.5, 0, 0.25], ["O", "16k", 0.2057, 0.3904, 0.155]], "relaxed_in": "r²SCAN+rVV10", "before_relaxation": {"source": "a calculated one from the Open Quantum Materials Database", "space_group": "Ibam", "cell": {"a": 4.061, "b": 8.478, "c": 8.832}, "sites": [["Pt", "4c", 0, 0, 0], ["S", "4b", 0.5, 0, 0.25], ["O", "16k", 0.2061, 0.3909, 0.1553]]}}, "values": {"formation_energy_eV_per_atom": -0.995, "energy_above_hull_meV_per_atom": 13, "cohesive_energy_eV_per_atom": 4.43, "band_gap_eV": 1.64, "gap_is_direct": false, "least_direct_gap_eV": 1.74, "density_g_per_cm3": 6.53, "volume_Å3_per_atom": 12.35, "magnetic_order": "none", "formation_energy_with_spin_orbit_eV_per_atom": -0.99, "band_gap_with_spin_orbit_eV": 1.59, "least_direct_gap_with_spin_orbit_eV": 1.68, "dimensions_of_bonding": 2, "is_polar": false, "nearest_neighbours_Å": {"S–O": 1.49, "Pt–O": 2.03}, "neighbours": {"Pt": "4 O at 2.03 Å [PtO₄ square, angles 85 to 95°]", "S": "4 O at 1.49 Å", "O": "1 S at 1.49 Å and 1 Pt at 2.03 Å (S–O–Pt 116°)"}, "lowest_mixture_of_other_formulas": [{"formula": "Pt(SO4)2", "space_group": "C2/m", "share_of_atoms": 0.917, "formation_energy_eV_per_atom": -1.068, "structure_is_from": "OQMD"}, {"formula": "Pt", "share_of_atoms": 0.083}], "energy_above_that_mixture_meV_per_atom": -15}, "notes_on_the_results": {"notes": ["Through its 4 O, Pt shares corners with 4 S. Through its 4 O, S shares corners with 4 Pt.", "The strongest bonds, judged by their lengths, form layers, and the shortest contact between those is O–O at 2.89 Å.", "The crystal lies 13 meV per atom above another structure of this formula, one from OQMD in space group P4_2/m. That structure has a formation energy of −1.008 eV per atom and 13.1 Å³ per atom, and is listed with 12 atoms in its primitive cell. On its own mesh of k-points, that structure's gap is 2.7 eV in r²SCAN+rVV10.", "No moments survive from a start with parallel spins.", "The band gap is indirect, from the zone-boundary point k = (0.5, 0.5, 0) to Γ. The least direct gap lies at the zone-boundary point k = (0, 0, 1). Here k is in the reciprocal axes of the conventional cell."]}, "run_times": {"relaxation_and_ground_state": ["The learned potential PET-MAD, first guess at the structure, which DFT may not use (12 atoms): 12 s on 4 vCPUs (AMD EPYC).", "r²SCAN+rVV10 single point, 2 runs (12 atoms): 6 s (45 k-points) and 13 s (81 k-points, spin-polarised) on 4 vCPUs (AMD EPYC).", "r²SCAN+rVV10 relaxation, 2 runs (12 atoms): 8 s (81 k-points, 9 steps) and 9 s (320 k-points, 2 steps) on 16 vCPUs (AMD EPYC).", "r²SCAN+rVV10 single point with band energies (12 atoms, 81 k-points, bands at 101 k-points): 9 s on 16 vCPUs (Intel Xeon).", "r²SCAN+rVV10 single point with band energies, 2 runs (12 atoms, 81 k-points): 8 s (bands at 11 k-points) and 10 s (bands at 39 k-points) on 4 vCPUs (AMD EPYC).", "r²SCAN+rVV10+SOC single point with band energies (12 atoms, 45 k-points, bands at 10 k-points): 6 s on 16 vCPUs (AMD EPYC).", "Together these used 12 vCPU-minutes."]}}